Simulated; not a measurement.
{"material": "amorphous Si₆₅B₃₅ oxynitride with 38% N", "family": "silicate glasses and oxynitrides", "design": {"base": "Si", "second": "B", "second_percent": 35, "third": null, "third_percent": 0, "fourth": null, "fourth_percent": 0, "nitrogen": 38}, "nominal_atomic_percent": {"B": 13.81, "N": 23.0, "O": 37.53, "Si": 25.66}, "method": "One cell of this glass, which learned potentials quenched from the melt and DFT then relaxed. One cell's values scatter about the glass's. Springs kept the hot anions from pairing. So fast a quench leaves more disorder than a real glass has, and the composition may really crystallise or unmix. VASP then calculated the cells in r²SCAN+rVV10 at one k-point, without spin. A cell counts as relaxed if no force is over 0.15 eV/Å. A learned potential proposes how the ions follow a strain or a field, and directions in which it slides are pinned. That can leave one cell's modulus a fifth too high. The moduli are Voigt's averages, an upper bound. Neighbours are counted within 1.32 times the cation's usual distance to its three nearest anions, and their means are over the cations. The mean bond length averages each kind of bond's median. The formation energy is from the elements' crystals and molecules, whose runs had their own cutoff and k-meshes, with no correction. The electrons' responses are plain r²SCAN's. The spectrum is of independent electrons on a finer mesh, with the empty bands raised by HSE06's shift. Tauc's line is fitted where α is 30,000 to 200,000 per cm, and no gap is given where it ends well below the cells' lowest transitions. The index is at 633 nm, from ε∞ in a finite field, with that spectrum's dispersion.", "check_against_measurements": {"summary": "Against measurements on dense films and bulk glasses of oxides and oxynitrides, this method's mean error, and its root-mean-square error in a change, were: density 1% low and 5% (45 cases); Young's modulus 18% low and 21% (29 cases); index 1% high and 3% (34 cases); dielectric constant κ 3% low and 37% (76 cases); Tauc gap 13% low and 23% (31 cases, and 1 with no value). Over amorphous materials of all sorts, they were 1% high and 2% for 50 bond lengths, and 1% high and 13% for 53 coordination numbers. No formation energy or thermal conductivity was compared.", "properties": {"density": {"bar": "met", "least_change_taken_as_resolved": "12%"}, "Young's modulus": {"bar": "missed, with an error in a change of 21% (23% among films), against a bar of 11% and 64% for predicting no change", "least_change_taken_as_resolved": "26%"}, "refractive index": {"bar": "missed, with an error in a change of 4.1% among films, against a bar of 3.5% and 19% for predicting no change", "least_change_taken_as_resolved": "7%"}, "dielectric constant κ": {"bar": "missed, with an error in a change of 37% (45% among films), against a bar of 15% and 90% for predicting no change", "least_change_taken_as_resolved": "57%"}, "Tauc gap": {"bar": "missed, with an error in a change of 23%, against a bar of 9% and 39% for predicting no change", "least_change_taken_as_resolved": "26%"}, "mean bond length": {"bar": "missed, with an error in a change of 2.7% among films, against a bar of 2% and 22% for predicting no change", "least_change_taken_as_resolved": "4%"}, "mean coordination number": {"bar": "missed, with an error in a change of 13% (15% among films), against a bar of 10% and 69% for predicting no change", "least_change_taken_as_resolved": "17%"}}}, "caution": "Some of these results are doubtful; see the notes after them.", "atoms_in_the_cell": {"B": 14, "N": 22, "O": 36, "Si": 24}, "density_g_per_cm3": 2.423, "youngs_modulus_gpa": 105.416, "mean_coordination": 3.632, "mean_bond_length_angstrom": 1.594, "formation_energy_ev_per_atom": -2.036, "static_dielectric_constant": 4.849, "refractive_index": 1.665, "tauc_gap_ev": 5.085, "bulk_modulus_gpa": 66.125, "shear_modulus_gpa": 42.703, "electronic_dielectric_constant": 2.724, "hse06_gap_between_levels_at_gamma_ev": 4.499, "failures": [], "structure_from_the_learned_potential": {"cubic_cell_side_angstrom": 10.562, "positions_angstrom": {"B": [[8.161, 0.586, 5.357], [7.252, 7.019, 4.542], [9.398, 8.233, 5.602], [10.397, 9.902, 10.07], [8.51, 2.131, 3.38], [1.161, 9.228, 5.271], [3.628, 3.452, 7.443], [5.902, 7.115, 10.425], [10.453, 2.748, 8.769], [5.515, 9.1, 0.156], [4.417, 5.38, 8.869], [4.754, 5.08, 6.356], [6.686, 8.927, 8.655], [6.351, 5.229, 8.055]], "N": [[5.097, 10.505, 0.225], [9.511, 8.454, 7.03], [6.693, 9.103, 7.201], [2.76, 4.335, 0.76], [8.645, 0.536, 6.74], [10.481, 8.676, 4.788], [1.935, 5.019, 3.403], [2.173, 6.993, 0.32], [7.231, 4.517, 8.62], [10.468, 2.7, 7.307], [4.746, 3.633, 6.515], [5.556, 8.004, 1.082], [3.628, 1.878, 10.183], [0.464, 8.725, 10.55], [9.009, 2.462, 9.03], [3.497, 4.223, 8.666], [4.171, 6.205, 2.425], [3.368, 0.888, 3.571], [5.76, 8.357, 9.507], [5.166, 5.805, 7.571], [0.469, 0.023, 2.799], [4.715, 6.029, 10.112]], "O": [[9.919, 6.249, 0.478], [7.346, 5.643, 4.755], [4.264, 8.948, 3.059], [8.818, 1.403, 4.496], [9.911, 5.141, 4.271], [6.213, 7.524, 3.841], [5.593, 1.082, 6.873], [0.032, 10.187, 8.723], [1.333, 4.823, 6.132], [0.879, 2.922, 4.797], [7.504, 2.839, 6.482], [8.694, 1.579, 2.153], [1.034, 2.961, 9.554], [1.325, 9.748, 6.501], [2.19, 9.205, 4.395], [7.018, 10.493, 4.984], [7.234, 6.548, 10.556], [2.446, 0.032, 1.17], [1.595, 2.364, 2.167], [6.498, 2.391, 10.136], [7.939, 9.449, 9.101], [5.704, 2.236, 4.503], [4.27, 5.646, 5.179], [2.601, 2.611, 7.052], [8.093, 3.414, 3.481], [8.323, 4.165, 0.471], [2.915, 9.549, 9.478], [5.332, 2.066, 1.895], [9.791, 0.289, 0.266], [1.432, 7.864, 8.248], [8.254, 7.815, 4.992], [8.213, 5.862, 2.393], [8.992, 9.369, 2.414], [3.81, 3.576, 3.255], [4.518, 9.73, 5.543], [0.486, 7.619, 2.468]], "Si": [[5.917, 10.175, 6.193], [1.217, 3.154, 6.4], [3.489, 5.953, 0.749], [3.635, 5.279, 3.732], [7.756, 3.381, 9.74], [8.399, 4.964, 3.714], [1.949, 0.792, 2.497], [5.291, 1.639, 0.305], [8.808, 2.148, 7.312], [0.521, 7.291, 0.888], [5.934, 2.477, 6.125], [3.427, 0.171, 10.459], [9.574, 0.254, 1.86], [2.333, 3.767, 2.27], [0.445, 9.016, 7.65], [8.374, 5.761, 0.773], [5.13, 7.661, 2.636], [10.436, 8.965, 3.12], [4.62, 2.073, 3.333], [2.649, 3.295, 9.908], [8.33, 9.606, 7.521], [1.937, 8.276, 9.748], [3.656, 9.857, 4.204], [0.804, 4.581, 4.595]]}}, "structure_relaxed_by_dft": {"cubic_cell_side_angstrom": 10.543, "positions_angstrom": {"B": [[8.139, 0.577, 5.348], [7.213, 6.993, 4.556], [9.372, 8.204, 5.595], [10.357, 9.876, 10.04], [8.453, 2.118, 3.367], [1.139, 9.242, 5.246], [3.641, 3.443, 7.437], [5.913, 7.104, 10.423], [10.448, 2.72, 8.757], [5.512, 9.077, 0.163], [4.429, 5.383, 8.86], [4.778, 5.083, 6.358], [6.655, 8.899, 8.634], [6.381, 5.237, 8.054]], "N": [[5.091, 10.488, 0.226], [9.493, 8.434, 7.021], [6.676, 9.08, 7.188], [2.758, 4.345, 0.754], [8.614, 0.531, 6.731], [10.449, 8.66, 4.776], [1.919, 5.011, 3.406], [2.192, 7.004, 0.308], [7.282, 4.533, 8.602], [10.474, 2.647, 7.292], [4.76, 3.638, 6.508], [5.582, 7.996, 1.102], [3.636, 1.888, 10.154], [0.456, 8.701, 10.503], [9.004, 2.459, 9.015], [3.492, 4.238, 8.642], [4.16, 6.208, 2.433], [3.349, 0.91, 3.555], [5.729, 8.339, 9.488], [5.191, 5.807, 7.579], [0.44, 0.029, 2.785], [4.737, 6.008, 10.116]], "O": [[9.929, 6.215, 0.487], [7.296, 5.607, 4.756], [4.262, 8.961, 3.048], [8.784, 1.401, 4.485], [9.872, 5.074, 4.296], [6.168, 7.516, 3.881], [5.59, 1.08, 6.868], [0.02, 10.178, 8.696], [1.337, 4.773, 6.136], [0.9, 2.877, 4.782], [7.508, 2.834, 6.458], [8.621, 1.551, 2.14], [1.047, 2.947, 9.543], [1.302, 9.782, 6.473], [2.168, 9.215, 4.364], [7.0, 10.451, 4.972], [7.259, 6.559, 10.539], [2.423, 0.05, 1.153], [1.565, 2.378, 2.144], [6.499, 2.392, 10.101], [7.915, 9.425, 9.098], [5.699, 2.22, 4.488], [4.246, 5.634, 5.187], [2.627, 2.577, 7.051], [8.035, 3.401, 3.461], [8.314, 4.156, 0.494], [2.908, 9.551, 9.447], [5.334, 2.08, 1.883], [9.736, 0.269, 0.259], [1.447, 7.863, 8.199], [8.23, 7.763, 5.005], [8.208, 5.862, 2.407], [8.956, 9.326, 2.403], [3.803, 3.58, 3.241], [4.483, 9.732, 5.54], [0.496, 7.601, 2.461]], "Si": [[5.895, 10.152, 6.18], [1.241, 3.099, 6.389], [3.5, 5.956, 0.756], [3.617, 5.285, 3.737], [7.76, 3.386, 9.724], [8.362, 4.94, 3.72], [1.921, 0.805, 2.485], [5.293, 1.642, 0.294], [8.805, 2.143, 7.297], [0.536, 7.281, 0.879], [5.931, 2.476, 6.111], [3.423, 0.185, 10.436], [9.523, 0.241, 1.853], [2.316, 3.773, 2.257], [0.448, 9.014, 7.618], [8.377, 5.755, 0.784], [5.122, 7.663, 2.645], [10.41, 8.941, 3.11], [4.611, 2.081, 3.317], [2.649, 3.307, 9.883], [8.319, 9.584, 7.519], [1.941, 8.267, 9.706], [3.637, 9.863, 4.189], [0.804, 4.545, 4.595]]}}, "notes_on_the_results": {"known_limit": "Over the 6 cells of amorphous Si₆₅B₃₅ oxynitride with 38% N, 6 of the 83 B atoms have only two neighbours. The learned potential's fast quench often leaves such atoms, so boron's coordination here, and the properties that depend on it, needn't be a real glass's."}, "run_times": ["melt and quench on the learned potential PET-MAD-S 1.6 (with VASP's single points, to correct its pressure), 6 runs (96 to 104 atoms): 5,466 to 6,315 s each on 4 vCPUs (AMD EPYC).", "r²SCAN+rVV10 relaxation in VASP, 6 runs (96 to 104 atoms): 154 to 543 s each on 16 vCPUs (AMD EPYC, Intel Xeon).", "r²SCAN response to a field in VASP, 4 runs (96 to 104 atoms): 550 to 1,084 s each on 16 vCPUs (AMD EPYC, Intel Xeon).", "r²SCAN+rVV10 force constants in VASP, 4 runs (96 to 104 atoms): 330 to 484 s each on 16 vCPUs (AMD EPYC).", "r²SCAN+rVV10 elastic constants in VASP, 6 runs (96 to 104 atoms): 383 to 1,406 s each on 16 vCPUs (AMD EPYC, Intel Xeon).", "HSE06 levels in VASP, 4 runs (96 to 104 atoms): 71 to 115 s each on 16 vCPUs (AMD EPYC).", "r²SCAN optical spectrum in VASP, 4 runs (96 to 104 atoms): 497 to 947 s each on 16 vCPUs (AMD EPYC).", "r²SCAN response to a field in VASP (again, by damped steps, as the Born charges had missed their sum rule) (96 atoms): 726 s on 16 vCPUs (AMD EPYC)."]}